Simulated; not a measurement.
{"formula": "NaSn2Cl5", "space_group": "Pnnm", "property": "Raman spectrum", "method": {"name": "harmonic modes at Γ, from force constants by displacements in r²SCAN+rVV10, and Born charges and Raman tensors by perturbation theory in r²SCAN, with Placzek's formula for a powder's areas at 532 nm and 300 K, off resonance", "program": "The DFT code, with our own scripts for the modes, their symmetries and their areas", "known_error": "In our tests on 40 insulators, half of 110 measured Raman lines were met within 1.4%, and nine in ten within 7%; the line of largest area was the one that is measured strongest in 8 of 10 crystals (whose spectra we took from memory), and no efficiency was set against a measured one."}, "notes": ["Strongest means of largest area. Widths aren't calculated, and a narrow line may stand taller.", "Only a few kinds of bond are examined in naming a mode's motion, so it may also stretch others.", "The values leave out spin–orbit coupling.", "The remaining notes are on the crystal's structure and ground state.", "The gap of a halide in r²SCAN+rVV10 is typically 25 to 35% too narrow, by our tests."], "caution": "The crystal's structure or ground state is in some doubt; see the notes after the results.", "structure": {"cell": {"a": 8.155, "b": 11.834, "c": 8.649}, "sites": [["Na", "4e", 0, 0, 0.2484], ["Sn", "4g", 0.0387, 0.3262, 0], ["Sn", "4g", 0.4598, 0.8289, 0], ["Cl", "4f", 0, 0.5, 0.2955], ["Cl", "4g", 0.1625, 0.8996, 0], ["Cl", "4g", 0.3099, 0.439, 0], ["Cl", "8h", 0.1726, 0.2067, 0.2187]], "relaxed_in": "r²SCAN+rVV10", "starting_structure": "a calculated one from the Materials Project"}, "values": {"lines_allowed_by_symmetry": 48, "strongest_line_cm-1": 184, "strongest_line_percent_of_area": 24, "strongest_line_efficiency_1e-9_per_cm_per_sr": 660, "total_efficiency_1e-9_per_cm_per_sr": 2800, "lines": [{"frequency_cm-1": 26, "symmetry": "B2g", "area_percent_of_strongest": null, "kinetic_energy_and_motion": "Sn 82%; stretches Sn–Cl"}, {"frequency_cm-1": 36, "symmetry": "B2g", "area_percent_of_strongest": null, "kinetic_energy_and_motion": "Cl 61%, Na 28%"}, {"frequency_cm-1": 38, "symmetry": "B3g", "area_percent_of_strongest": null, "kinetic_energy_and_motion": "Sn 95%"}, {"frequency_cm-1": 52, "symmetry": "Ag", "area_percent_of_strongest": 4, "kinetic_energy_and_motion": "Sn 63%, Cl 37%"}, {"frequency_cm-1": 54, "symmetry": "B1g", "area_percent_of_strongest": "<1", "kinetic_energy_and_motion": "Sn 75%, Cl 23%"}, {"frequency_cm-1": 55, "symmetry": "B2g", "area_percent_of_strongest": 3, "kinetic_energy_and_motion": "Cl 61%, Sn 37%"}, {"frequency_cm-1": 55, "symmetry": "B3g", "area_percent_of_strongest": 18, "kinetic_energy_and_motion": "Cl 48%, Na 26%, Sn 26%"}, {"frequency_cm-1": 55, "symmetry": "Ag", "area_percent_of_strongest": 24, "kinetic_energy_and_motion": "Sn 66%, Cl 33%"}, {"frequency_cm-1": 59, "symmetry": "B1g", "area_percent_of_strongest": "<1", "kinetic_energy_and_motion": "Sn 77%, Cl 23%"}, {"frequency_cm-1": 62, "symmetry": "Ag", "area_percent_of_strongest": 3, "kinetic_energy_and_motion": "Sn 57%, Cl 38%"}, {"frequency_cm-1": 65, "symmetry": "B3g", "area_percent_of_strongest": 1, "kinetic_energy_and_motion": "Cl 85%"}, {"frequency_cm-1": 74, "symmetry": "B1g", "area_percent_of_strongest": 12, "kinetic_energy_and_motion": "Sn 50%, Cl 50%"}, {"frequency_cm-1": 78, "symmetry": "B2g", "area_percent_of_strongest": 3, "kinetic_energy_and_motion": "Cl 52%, Sn 47%"}, {"frequency_cm-1": 78, "symmetry": "B3g", "area_percent_of_strongest": 17, "kinetic_energy_and_motion": "Cl 48%, Na 26%, Sn 25%"}, {"frequency_cm-1": 80, "symmetry": "B1g", "area_percent_of_strongest": 5, "kinetic_energy_and_motion": "Cl 64%, Sn 36%"}, {"frequency_cm-1": 82, "symmetry": "Ag", "area_percent_of_strongest": 37, "kinetic_energy_and_motion": "Cl 54%, Sn 46%"}, {"frequency_cm-1": 88, "symmetry": "B1g", "area_percent_of_strongest": 3, "kinetic_energy_and_motion": "Sn 60%, Cl 39%"}, {"frequency_cm-1": 89, "symmetry": "Ag", "area_percent_of_strongest": 28, "kinetic_energy_and_motion": "Sn 58%, Cl 42%"}, {"frequency_cm-1": 97, "symmetry": "B3g", "area_percent_of_strongest": 5, "kinetic_energy_and_motion": "Cl 67%, Na 24%"}, {"frequency_cm-1": 107, "symmetry": "B2g", "area_percent_of_strongest": "<1", "kinetic_energy_and_motion": "Cl 80%, Na 20%"}, {"frequency_cm-1": 114, "symmetry": "B3g", "area_percent_of_strongest": "<1", "kinetic_energy_and_motion": "Cl 73%, Na 22%"}, {"frequency_cm-1": 115, "symmetry": "B2g", "area_percent_of_strongest": "<1", "kinetic_energy_and_motion": "Cl 52%, Na 48%"}, {"frequency_cm-1": 125, "symmetry": "Ag", "area_percent_of_strongest": 36, "kinetic_energy_and_motion": "Cl 67%, Sn 33%; stretches Sn–Cl"}, {"frequency_cm-1": 131, "symmetry": "Ag", "area_percent_of_strongest": 14, "kinetic_energy_and_motion": "Cl 92%"}, {"frequency_cm-1": 131, "symmetry": "B1g", "area_percent_of_strongest": "<1", "kinetic_energy_and_motion": "Cl 69%, Sn 30%"}, {"frequency_cm-1": 135, "symmetry": "Ag", "area_percent_of_strongest": 20, "kinetic_energy_and_motion": "Cl 87%"}, {"frequency_cm-1": 137, "symmetry": "B2g", "area_percent_of_strongest": "<1", "kinetic_energy_and_motion": "Cl 91%"}, {"frequency_cm-1": 139, "symmetry": "B3g", "area_percent_of_strongest": "<1", "kinetic_energy_and_motion": "Cl 86%"}, {"frequency_cm-1": 142, "symmetry": "B1g", "area_percent_of_strongest": 4, "kinetic_energy_and_motion": "Cl 87%; stretches Sn–Cl"}, {"frequency_cm-1": 147, "symmetry": "B1g", "area_percent_of_strongest": 7, "kinetic_energy_and_motion": "Cl 93%"}, {"frequency_cm-1": 155, "symmetry": "B2g", "area_percent_of_strongest": "<1", "kinetic_energy_and_motion": "Cl 54%, Na 46%"}, {"frequency_cm-1": 160, "symmetry": "B2g", "area_percent_of_strongest": "<1", "kinetic_energy_and_motion": "Cl 80%, Na 20%; stretches Sn–Cl"}, {"frequency_cm-1": 161, "symmetry": "B3g", "area_percent_of_strongest": 4, "kinetic_energy_and_motion": "Cl 90%; stretches Sn–Cl"}, {"frequency_cm-1": 171, "symmetry": "B3g", "area_percent_of_strongest": "<1", "kinetic_energy_and_motion": "Cl 49%, Na 49%"}, {"frequency_cm-1": 180, "symmetry": "B3g", "area_percent_of_strongest": "<1", "kinetic_energy_and_motion": "Cl 71%, Na 27%"}, {"frequency_cm-1": 184, "symmetry": "Ag", "area_percent_of_strongest": 100, "kinetic_energy_and_motion": "Cl 91%; stretches Sn–Cl"}, {"frequency_cm-1": 185, "symmetry": "B1g", "area_percent_of_strongest": 3, "kinetic_energy_and_motion": "Na 52%, Cl 45%"}, {"frequency_cm-1": 187, "symmetry": "B2g", "area_percent_of_strongest": "<1", "kinetic_energy_and_motion": "Cl 76%, Na 24%"}, {"frequency_cm-1": 192, "symmetry": "Ag", "area_percent_of_strongest": 3, "kinetic_energy_and_motion": "Na 91%"}, {"frequency_cm-1": 192, "symmetry": "B1g", "area_percent_of_strongest": 2, "kinetic_energy_and_motion": "Cl 55%, Na 38%"}, {"frequency_cm-1": 199, "symmetry": "B2g", "area_percent_of_strongest": 1, "kinetic_energy_and_motion": "Cl 80%, Sn 16%; stretches Sn–Cl"}, {"frequency_cm-1": 209, "symmetry": "B3g", "area_percent_of_strongest": 2, "kinetic_energy_and_motion": "Cl 77%, Sn 21%; stretches Sn–Cl"}, {"frequency_cm-1": 219, "symmetry": "Ag", "area_percent_of_strongest": 1, "kinetic_energy_and_motion": "Cl 82%, Sn 18%; stretches Sn–Cl"}, {"frequency_cm-1": 239, "symmetry": "B1g", "area_percent_of_strongest": 4, "kinetic_energy_and_motion": "Cl 87%; stretches Sn–Cl"}, {"frequency_cm-1": 251, "symmetry": "Ag", "area_percent_of_strongest": 52, "kinetic_energy_and_motion": "Cl 90%; stretches Sn–Cl"}, {"frequency_cm-1": 260, "symmetry": "B1g", "area_percent_of_strongest": 3, "kinetic_energy_and_motion": "Cl 80%, Sn 16%; stretches Sn–Cl"}, {"frequency_cm-1": 265, "symmetry": "Ag", "area_percent_of_strongest": 1, "kinetic_energy_and_motion": "Cl 85%; stretches Sn–Cl"}, {"frequency_cm-1": 266, "symmetry": "B1g", "area_percent_of_strongest": 4, "kinetic_energy_and_motion": "Cl 85%; stretches Sn–Cl"}], "optical_modes_by_where_symmetry_allows_them": {"Raman": "13Ag + 13B1g + 11B2g + 11B3g", "infrared": "8B1u + 14B2u + 14B3u", "neither Raman nor infrared": "9Au"}, "mean_electronic_permittivity": 3.99}, "ground_state": {"method": "r²SCAN+rVV10", "program": "dft", "energy_above_hull_meV_per_atom": 0, "magnetic_order": "none"}, "notes_on_the_results": {"notes": ["Its lines under 50 cm⁻¹ aren't counted among the strongest, in the shares or in the efficiencies. They lie close to the laser's own line, and their areas go nearly as the inverse square of an unsure frequency. As calculated, and in percent of the strongest line above 50 cm⁻¹, those areas are 12 at 26, under 1 at 36 and under 1 at 38 cm⁻¹.", "In the vibration at 184 cm⁻¹, with the largest move of an atom taken as 0.1 Å, the first-order changes of length include −0.02 to +0.07 Å for Sn–Cl (2.56 to 3.03 Å long, and changing most at 2.71) and −0.02 to +0.03 Å for Na–Cl (2.77 to 2.83 Å long, and changing most at 2.77).", "For the three strongest lines above 50 cm⁻¹, the sites with at least 15% of the kinetic energy are: Cl1 (58%) and Cl4 (28%) in the Ag line at 184 cm⁻¹; Cl2 (47%) and Cl3 (36%) in the Ag line at 251 cm⁻¹; Cl3 (34%), Sn2 (32%) and Cl4 (15%) in the Ag line at 82 cm⁻¹. An element's sites are numbered in the structure's order.", "A separate calculation of its harmonic spectrum, by frozen waves, found no imaginary mode at its own wavevectors.", "The remaining notes are on the crystal's structure and ground state.", "Learned potentials relaxed some other structures of this formula and put them higher, and DFT didn't calculate them, so one may still be lower."]}, "run_times": {"this_property": ["r²SCAN+rVV10 finite-difference Γ-point phonons with their ground state (32 atoms, 18 k-points): 7.5 min on 16 vCPUs (Intel Xeon).", "r²SCAN DFPT permittivity and Born charges with their ground state (32 atoms, 18 k-points, further k-points of its own for the field's response): 75 s on 16 vCPUs (Intel Xeon).", "r²SCAN DFPT Raman tensors and χ⁽²⁾ with their ground state (32 atoms, 2×2×2 k-mesh, 48-point k-mesh for the density and further k-points of its own for the field's response): 6.6 min on 16 vCPUs (Intel Xeon).", "Together these used 4.1 vCPU-hours."]}}